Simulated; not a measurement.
{"formula": "Bi2NiInO6", "space_group": "Pc", "property": "relaxed structure and formation energy", "method": {"name": "r²SCAN+U (U = 2.4 eV on Ni)", "program": "dft", "known_error": "On oxides and halides with a U in our tests, it missed measured formation enthalpies by 0.03 eV per atom and volumes by 1% on average. Its competing phases and elements may have used any of our builds. Put on one zero, their energies agreed within 0.13 meV per atom in nine of ten, but about one magnetic run in fifty ended in another state."}, "notes": ["A learned potential took the relaxation's first steps, and DFT finished it. No distortion of lower symmetry was looked for, except any that an order of spins or orbitals brings, so the crystal may be unstable against one.", "The values with spin–orbit coupling rest on a further run, with no atom moved and the spins started along c. All the others leave it out. In our tests on four compounds of Pb, formation energies lay 0.12 eV per atom below measured enthalpies on average without the coupling, and 0.03 below with it.", "The hull is built from a list of measured and predicted phases of these elements, in the same method. Most of those were relaxed by a learned potential and then loosely by DFT, which in a few left the potential's cell as it was.", "The energies of the metals with a U, and of O₂, F₂ and Cl₂, each have a shift that is fitted to measured formation enthalpies.", "A label such as Bi1 counts that element's sites, in the structure's order.", "Our list of phases has no other structure of this formula, so none was compared.", "In our tests on oxides of divalent Mn or Ni, the gap in r²SCAN with a U was mostly too narrow, by up to 1.8 eV.", "r²SCAN+U can choose the wrong magnetic order, or give one to a crystal that really has none."], "caution": "Some of these results are doubtful; see the notes after them.", "structure": {"cell": {"a": 5.467, "b": 5.913, "c": 9.606, "beta": 124.46}, "sites": [["Bi", "2a", 0, 0.1953, 0], ["Bi", "2a", 0.4476, 0.2959, 0.4679], ["Ni", "2a", 0.714, 0.2549, 0.2253], ["In", "2a", 0.2167, 0.2475, 0.729], ["O", "2a", 0.0796, 0.0822, 0.2632], ["O", "2a", 0.3399, 0.4296, 0.1813], ["O", "2a", 0.4381, 0.0315, 0.6442], ["O", "2a", 0.6042, 0.3005, 0.9833], ["O", "2a", 0.8325, 0.1877, 0.4674], ["O", "2a", 0.9456, 0.4255, 0.7933]], "relaxed_in": "r²SCAN+U (U = 2.4 eV on Ni)", "before_relaxation": {"source": "a calculated one from the Alexandria database", "space_group": "P2_1/c", "cell": {"a": 5.543, "b": 5.969, "c": 9.716, "beta": 124.56}, "sites": [["Bi", "4e", 0.2811, 0.0564, 0.7695], ["Ni", "2a", 0, 0, 0], ["In", "2d", 0.5, 0, 0.5], ["O", "4e", 0.112, 0.061, 0.2411], ["O", "4e", 0.2694, 0.7025, 0.0815], ["O", "4e", 0.366, 0.1725, 0.0385]]}}, "values": {"formation_energy_eV_per_atom": -1.361, "energy_above_hull_meV_per_atom": 81, "band_gap_eV": 0.38, "gap_is_direct": false, "least_direct_gap_eV": 0.49, "density_g_per_cm3": 8.92, "volume_Å3_per_atom": 12.8, "magnetic_order": "antiferromagnetic", "kind_of_order_is_decided_in_this_method": true, "net_moment_μB_per_formula_unit": 0.0, "formation_energy_with_spin_orbit_eV_per_atom": -1.266, "band_gap_with_spin_orbit_eV": 0.37, "dimensions_of_bonding": 3, "is_polar": true, "nearest_neighbours_Å": {"Ni–O": 2.06, "In–O": 2.16, "Bi–O": 2.17}, "neighbours": {"Bi1": "7 O (6 at 2.17 to 2.40 and 1 at 3.03 Å) [1 more O at 3.19 Å]", "Bi2": "8 O at 2.20 to 2.92 Å [1 more O at 3.42 Å]", "Ni": "6 O at 2.06 to 2.16 Å [NiO₆ octahedron, angles 84 to 95°]", "In": "6 O at 2.16 to 2.21 Å [InO₆ octahedron, angles 81 to 99°]", "O1": "1 Ni at 2.09 Å, 1 In at 2.18 Å and 3 Bi (1 at 2.24, 1 at 2.40 and 1 at 3.03 Å)", "O2": "1 Ni at 2.11 Å, 1 In at 2.16 Å and 3 Bi (1 at 2.18, 1 at 2.59 and 1 at 2.92 Å)", "O3 and O5": "1 Ni at 2.07 to 2.10 Å, 1 In at 2.21 Å and 2 Bi at 2.20 to 2.40 Å", "O4": "1 Ni at 2.06 Å, 1 In at 2.17 Å and 2 Bi at 2.17 and 2.51 Å", "O6": "1 Ni at 2.16 Å, 1 In at 2.17 Å and 3 Bi (1 at 2.28, 1 at 2.80 and 1 at 2.85 Å)"}, "shortest_distances_of_other_pairs_Å": {"Bi–In": 3.19, "Bi–Ni": 3.24, "Bi–Bi": 3.75, "Ni–In": 3.93}, "lowest_mixture_of_other_formulas": [{"formula": "Bi4O7", "space_group": "P-1", "share_of_atoms": 0.55, "formation_energy_eV_per_atom": -1.291, "structure_is_from": "the Materials Project"}, {"formula": "In2O3", "space_group": "Ia-3", "share_of_atoms": 0.25, "formation_energy_eV_per_atom": -1.94, "structure_is_from": "the Materials Project"}, {"formula": "NiO", "space_group": "Fm-3m", "share_of_atoms": 0.2, "formation_energy_eV_per_atom": -1.234, "structure_is_from": "the Materials Project"}], "energy_above_that_mixture_meV_per_atom": 81}, "notes_on_the_results": {"notes": ["The crystal's relaxation began in space group P2_1/c with 20 atoms in the primitive cell, and didn't keep that symmetry.", "Through its 7 O, Bi1 shares a face with 1 In, edges with 3 Bi, 3 Ni and 1 In, and corners with 5 Bi, 1 Ni and 2 In. Through its 8 O, Bi2 shares faces with 1 Ni and 1 In, edges with 3 Bi, 2 Ni and 2 In, and corners with 7 Bi, 1 Ni and 1 In. Through its 6 O, Ni shares a face with 1 Bi, edges with 5 Bi, and corners with 2 Bi and 6 In. Through its 6 O, In shares faces with 2 Bi, edges with 3 Bi, and corners with 3 Bi and 6 Ni.", "The formation energy is relative to rhombohedral Bi, Ni's fitted energy, tetragonal In and O₂'s fitted energy.", "Against the structure on which the magnetic orders were first compared, the lowest one's relaxation shifts atoms by up to 0.18 Å.", "Occupations of the d shells' natural orbitals, out of 1 for each spin, with U = 2.4 eV on Ni: Ni, majority 1.00 × 3, 0.99, 0.98 and minority 1.00, 0.99, 0.98, 0.15, 0.14.", "The electrons with a U may settle in several states, and this is the lowest that a search found in this cell.", "The band gap is indirect, from the zone-boundary point k = (0.5, 0, 0) to the zone-boundary point k = (0.5, 0, −0.5). The least direct gap lies at a point near k = (0.43, 0.11, −0.83). Here k is in the reciprocal axes of the conventional cell.", "Spin–orbit coupling changes the gap by at most a third, and on average narrows the direct gaps by under a third of the least one, so the bands are taken not to be inverted by it."]}, "run_times": {"relaxation_and_ground_state": ["The learned potential PET-OMat, first guess at the structure, which DFT may not use (20 atoms): 8 s on 4 vCPUs (AMD EPYC).", "r²SCAN+U single point, 6 runs (20 atoms): from 13 s (96 k-points, light settings) to 43 s (36 k-points, spin-polarised) on 4 vCPUs (AMD EPYC), summing to 2.7 min.", "r²SCAN+U single point, 44 runs (spin-polarised): from 11 s (20 atoms, 96 k-points, light settings) to 7.1 min (80 atoms, 90 k-points) on 16 vCPUs (AMD EPYC), summing to 36 min.", "r²SCAN+U search for the lowest filling of the orbitals, 3 runs (spin-polarised, light settings): from 64 s (20 atoms, 12 k-points) to 77 s (40 atoms, 6 k-points) on 4 vCPUs (AMD EPYC), summing to 3.5 min.", "r²SCAN+U relaxation, 8 runs (spin-polarised): from 55 s (20 atoms, 72 k-points, 6 steps) to 7.8 min (80 atoms, 48 k-points, 12 steps) on 16 vCPUs (AMD EPYC), summing to 25 min.", "r²SCAN+U single point with band energies, 3 runs (20 atoms, spin-polarised): from 22 s (54 k-points, bands at 17 k-points) to 1.8 min (150 k-points, bands at 262 k-points) on 16 vCPUs (AMD EPYC), summing to 3.2 min.", "r²SCAN+U+SOC single point with band energies, 2 runs (20 atoms, 54 k-points): 56 s (bands at 17 k-points) and 66 s (with a search for the band edges over many further k-points) on 16 vCPUs (AMD EPYC).", "Together these used 18 vCPU-hours."]}}